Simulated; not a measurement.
{"formula": "MgGa2SiN4", "space_group": "I-42m", "property": "piezoelectric response", "method": {"name": "r²SCAN, from the Berry phases and stresses of strained cells, the Born charges and the vibrations at Γ, at 0 K", "program": "dft", "known_error": "In our tests of r²SCAN on three crystals like wurtzite, d₃₃ was 2 to 20% from the measured one, and a soft crystal's coefficients, or those whose electrons' and atoms' parts largely cancel, can be much further off."}, "notes": ["The coefficients are the independent ones of one domain, in Voigt's notation, with x along a and y in the plane of a and b. e is for a held strain, and d for a free crystal.", "The remaining notes are on the crystal's structure and ground state.", "The gap in r²SCAN is typically 20 to 30% too narrow, by our tests."], "structure": {"cell": {"a": 4.538, "c": 8.505}, "sites": [["Mg", "2a", 0, 0, 0], ["Ga", "4d", 0, 0.5, 0.25], ["Si", "2b", 0, 0, 0.5], ["N", "8i", 0.2211, 0.2211, 0.3793]], "relaxed_in": "r²SCAN", "starting_structure": "a calculated one from the Alexandria database"}, "values": {"largest_longitudinal_e_C_per_m2": 0.63, "largest_longitudinal_d_pC_per_N": 2.0, "largest_shear_d_pC_per_N": 5.0, "size_of_hydrostatic_d_pC_per_N": 0.0, "largest_longitudinal_g_mV_m_per_N": 24.3, "largest_thickness_coupling_k2_percent": 1.2, "largest_shear_thickness_coupling_k2_percent": 2.7, "largest_clamped_film_e31f_C_per_m2": 0.73, "largest_harvesting_figure_GPa": 6.4, "e_C_per_m2": {"e14": -0.45, "e36": -0.73}, "d_pC_per_N": {"d14": -2.7, "d36": -5.0}, "elastic_constants_GPa": {"C11": 300, "C12": 134, "C13": 159, "C33": 250, "C44": 170, "C66": 146}}, "ground_state": {"method": "r²SCAN", "program": "dft", "energy_above_hull_meV_per_atom": 29, "magnetic_order": "none"}, "notes_on_the_results": {"notes": ["The longitudinal e is largest in size along (x, y, z) = (0.58, 0.58, 0.58), at −0.63 C/m². Of that, +0.82 comes from the electrons with the atoms held, and −1.45 from the atoms' shifts.", "A plate's most nearly longitudinal thickness vibration has a coupling k² of up to 1.2%, with the plate's normal along (x, y, z) = (0.58, 0.58, 0.58). Along it, the static permittivity with the cell held is 9.0, and the stiffness against stretching is 410 GPa. A shear thickness vibration's k² is up to 2.7%, with the normal along (x, y, z) = (0.73, 0.00, 0.69). Its motion is along (x, y, z) = (0.00, 1.00, 0.00), with an e of 0.59 C/m² in size and a stiffness at zero field of 157 GPa. The static permittivity along that normal is 9.1.", "In a film that its substrate holds in the plane, the transverse coefficient e₃₁,f, which is the charge on its faces for a stretch in the plane, is up to 0.73 C/m² in size, with the film's normal along c. With that normal, e₃₁,f is −0.73 C/m² for a stretch along (x, y, z) = (0.71, 0.71, 0.00), against +0.73 for one across that. Of the −0.73, +0.70 comes from the electrons with the atoms held, and −1.43 from the atoms' shifts. The harvesting figure e₃₁,f²/ε is up to 6.4 GPa, with the normal along c, where the film's relative permittivity is 9.5.", "In size, the largest longitudinal d is 2.0 pC/N, along (x, y, z) = (0.58, 0.58, 0.58). The largest voltage coefficient g of a plate with electrodes on its faces, which is d over the free crystal's permittivity, both along its normal, is 24.3 mV m/N, along (x, y, z) = (0.58, 0.58, 0.56). The largest shear coefficient of any cut is 5.0 pC/N in size, with the field along c, and the shear in the plane normal to the field. The crystal isn't polar, so an equal pressure on all sides gives no polarisation."]}, "run_times": {"this_property": ["r²SCAN DFPT Γ-point phonons, permittivity and Born charges with their ground state (8 atoms, 5×5×5 k-mesh, further k-points of its own for the field's response): 4 s on one H100 GPU.", "r²SCAN single point with Berry-phase polarisation, 5 runs (8 atoms, 6×6×6 k-mesh): 13 to 22 s each on 4 vCPUs (AMD EPYC), summing to 89 s.", "Together these used 5.9 vCPU-minutes and 4 s of an H100."]}}